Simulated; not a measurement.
{"title": "HF replacing NH₂ on (*Si)₂(*SiH)Si(NH₂), with H₂O as the proton's relay, on Si(100)-(2×1), with one NH₂ and one H on each dimer, and every NH₂ on the same side of the row", "sort": "exchange of an end group", "process": "chemical etching, by neutral molecules or atoms in a vacuum, with no ions, light or solvent", "equation": "(*Si)₂(*SiH)Si(NH₂) + HF(g) + H₂O(g) → (*Si)₂(*SiH)SiF + H₂O(g) + NH₃(g)", "notation": "A star marks an atom that is bound to the rest of the solid, a dot a dangling bond, and (g) one molecule or atom in the gas.", "surface": "Si(100)-(2×1), with one NH₂ and one H on each dimer, and every NH₂ on the same side of the row.", "molecules": ["HF, hydrogen fluoride", "H₂O, water"], "series": [{"series": "A molecule breaks one of a surface atom's bonds (the proton's relay: H₂O; the surface: Si(100)-(2×1), with one NH₂ and one H on each dimer, and every NH₂ on the same side of the row; the site: 1; the bond: to NH₂; the atom's end groups: (NH₂); the atom's bonds to the solid: 3)", "what_changes": "the etchant", "here": "HF"}, {"series": "A molecule breaks one of a surface atom's bonds (the etchant: HF; the surface: Si(100)-(2×1), with one NH₂ and one H on each dimer, and every NH₂ on the same side of the row; the site: 1; the bond: to NH₂; the atom's end groups: (NH₂); the atom's bonds to the solid: 3)", "what_changes": "the proton's relay", "here": "H₂O"}, {"series": "A molecule breaks one of a surface atom's bonds (the etchant: HF; the proton's relay: H₂O; the atom's end groups: (NH₂); the atom's bonds to the solid: 3; the kind of bond: an end group's)", "what_changes": "the surface and its site", "here": "Si(100)-(2×1), with one NH₂ and one H on each dimer, and every NH₂ on the same side of the row; site 1; (*Si)₂(*SiH)Si(NH₂); bond to NH₂"}], "method": {"slab": "The slab was cut from the bulk crystal, with 7 atomic layers and an H-capped back. The lowest 2 layers and their H are held. The top's arrangement is the lowest in DFT of several that annealing with the learned potential PET-MAD-S proposed. For this record DFT relaxed all but the 32 held atoms of the slab's 88 (Si₅₆N₄H₂₈), in a periodic cell of 10.87 by 10.87 Å at 90° (1.18 nm²) that is 27.5 Å high. The cell's sides and the held atoms' places were set beforehand, with our DFT code, another plane-wave PAW code.", "dft": "Plane-wave PAW DFT in VASP 6.6.1, with a cutoff of 500 eV, a 2×2 mesh of k-points shifted from Γ by 0.5 and 0.5 of a step, Gaussian smearing of 0.01 eV and a dipole correction. Each gas is one molecule in a box, at the same cutoff. The PAW datasets are VASP's F_GW_new, H_GW, N_GW_new, O_GW_new and Si, whose projectors are applied in real space on slabs. Structures were converged on r²SCAN+rVV10's own forces, to 0.03 eV/Å unless a doubt says otherwise, by our optimiser, in which a learned potential only chooses the next point. Each energy is then a single point from a fresh start, with its total moment held at a whole number. Where a closed shell on a slab had orbitals that polarise easily, or a narrow gap, a start with opposed moments was tried too, and a triplet if that won, if the gap was narrow or, in r²SCAN+rVV10, if one atom had filled and empty levels close together. A molecule with a small gap was tried at other total moments. Other methods began from r²SCAN+rVV10's moments, and on a slab kept an open shell's total. The lowest state is given, and that search can miss a lower one. The values in HSE06-D3(BJ), rev-vdW-DF2 and RPBE are such single points on r²SCAN+rVV10's structures, and not those methods' own minima or saddles. RPBE has no dispersion term, so can put a state that dispersion binds, as it does a large adsorbed molecule, far too high. Short launches in RPBE start each run, seed its spins, and print the charges of r²SCAN+rVV10's orbitals, which they then hold still. Their energies and forces, of which VASP can warn, aren't used. HSE06's exact exchange is on VASP's coarser grid (PRECFOCK = Fast), which by an estimate puts about 1% of such cases off by 0.02 to 0.05 eV, or over 10% of a small value.", "search": "Paths were searched with the potential PET-MAD (PET-MAD-S 1.6, learned from r²SCAN without spin), with D3(BJ) added. From 1 choice of reacting atoms it relaxed 174 poses with the bonds half made, tried to climb from 24 of them to saddles, and drove the bonds from 16 other starts, and found 38 paths, repeats included. 4 of the lowest paths were then tried in DFT. The record gives one that runs downhill from the gas if there is one, and otherwise the lowest, preferring those without side reactions. Each saddle has a negative curvature in DFT, and was followed down on both sides. A lower path, or another reaction altogether, may exist. Any barrier between the gas and the path's start wasn't searched for in DFT. Beside those counts, a second search from 31 new starts, with another learned potential, offered DFT two further paths. The lowest product was also sought by a second search, from new starts. Adsorbed forms were then sought again, by 350 relaxations on PET-MAD, this time also keeping those in which a proton passes to a base. Some began on the nearby NH₂ groups, which was only tried for hydrogen halides. DFT relaxed none of the new forms.", "clusters": "A value “on a cluster” is the slab's in HSE06-D3(BJ), plus the named method's less HSE06-D3(BJ)'s on H14FNOSi4, which is cut from each structure around the reacting atoms, with H on its 8 cut bonds. A gas is its own cluster. Those runs are PySCF's, all-electron and scalar-relativistic (X2C), with density fitting and no counterpoise correction. The functionals are in x2c-TZVPPall with added diffuse functions, and the VV10 and rVV10 terms are evaluated on densities that were converged without them. CCSD(T) is on restricted Hartree–Fock orbitals in x2c-TZVPPall, with a frozen core, and without the empty natural orbitals that MP2 and HSE06 hardly fill. MP2 adds those orbitals and the step to x2c-QZVPPall with diffuse functions, without extrapolating. Whatever the cluster leaves out, such as most of a molecule's binding by dispersion, stays the hybrid's. As a test of the cut, the change from r²SCAN+rVV10 to HSE06-D3(BJ) in the barrier differs by 0.02 eV between cluster and slab, or 3% of that value. In six steps of deposition, ωB97M-V's values on a cluster lay a mean 0.07 eV (6%) from its values on the whole slab in our DFT code, mostly binding more, and 0.19 eV (25%) for one adsorption.", "zero_point_terms": "They are harmonic, from the vibrations of 13 atoms at and around the reacting bonds, with all the others held. DFT's are from central differences of 0.03 Å, which soften the turning of an X–H, so that a free H₂'s or HF's reads up to about 200i cm⁻¹. "}, "known_errors": ["Where 17 saddles from the same search were set against experiments, mostly for small molecules on silicon and metals, r²SCAN+rVV10's energy from the gas was off by 0.38 eV on average (70% of their mean size), and too low in 16. Against seven measured activation energies of eliminations from silanes, halodisilanes and germanes in the gas, r²SCAN+rVV10 with zero-point terms was off by 0.18 eV on average (8%), and missed our mark on the changes between like reactions (0.28 eV off, or about 100% of their mean size). On those molecules ωB97M-V (7%) and CCSD(T) (5%) met our marks. The highest step of one atom's removal didn't predict the measured activation energies of eight whole etches of Si and SiO₂, and missed our mark. Three of those, all by halogens or their atoms, had a stage for which no path to a stable product was found, and the other five were off by 0.8 eV on average (about 80%). These checks, and any counts of repeated searches, are from calculations in our DFT code, another code. The quickest 26 of 28 steps that were searched afresh in both codes had the same sort of outcome, though in one a search found only a part of the path. Their r²SCAN+rVV10 barriers and other energies differed by a mean 0.018 eV (under 2%), and by at most 0.05 eV but for two reaction energies (0.13 and 0.28 eV), whose searches probably found different products. The other 2 weren't compared.", "In a random 44 steps with a whole barrier, a harder search from another seed moved that by a mean 0.04 eV (3%), and lowered no highest saddle by over 0.05 eV, but in two it found only a barrier 0.3 or 0.5 eV (5 or 48%) higher. Of eight with a partial or stray path, it lowered one by 1.05 eV (75% of those barriers' mean). Of 11 with no barrier, it gave a saddle in one. ", "Energies are electronic ones, extrapolated to no smearing, with no zero-point, thermal or entropy terms and no spin–orbit coupling. They hold for this slab and coverage, and the slab's size wasn't varied for this case.", "A lower adsorbed form may still lie nearby. "], "reacting_bonds": {"mechanism_searched": "The reacting Si atom gains F, and the N atom from which it parts gains H. The proton goes by way of H₂O, which takes it and gives up one of its own.", "site_and_mechanism": "by a relay", "bonds_to_form": ["Si49–F89", "O91–H90", "N73–H92"], "bonds_to_break": ["F89–H90", "O91–H92", "Si49–N73"]}, "outcome": "Three saddles were found on the path. The step's largest rise is from the path's end to the products apart.", "values": [{"quantity": "barrier", "definition": "The energy of saddle 1 less that of the adsorbed complex. It's the path's largest rise from a minimum to a later saddle. The path itself starts 0.30 eV above the latter, and no barrier between those two was calculated.", "eV": {"r²SCAN+rVV10": 0.53, "CCSD(T) on a cluster": 0.75, "HSE06-D3(BJ)": 0.61, "rev-vdW-DF2": 0.48, "RPBE": 0.46, "ωB97M-V on a cluster": 0.68}, "agreement": "The slab's 3 methods with dispersion span 0.13 eV, or 25% of r²SCAN+rVV10's value.", "zero_point_term_to_add_eV": {"r²SCAN+rVV10": -0.1}}, {"quantity": "saddle's energy from the gas", "definition": "The energy of saddle 1 less that of the reactants apart. It's negative where the saddle lies below the gas's level.", "eV": {"r²SCAN+rVV10": -0.91, "CCSD(T) on a cluster": -0.46, "HSE06-D3(BJ)": -0.72, "rev-vdW-DF2": -0.88, "RPBE": -0.13, "ωB97M-V on a cluster": -0.6}, "agreement": "The slab's 3 methods with dispersion agree on the sign, and span 0.19 eV, or 21% of r²SCAN+rVV10's value. RPBE, without dispersion, has the same sign as r²SCAN+rVV10.", "zero_point_term_to_add_eV": {"r²SCAN+rVV10": 0.09}}, {"quantity": "reverse barrier", "definition": "The energy of saddle 1 less that of the path's end. It's the largest such rise on the way back from the path's end.", "eV": {"r²SCAN+rVV10": 0.69, "CCSD(T) on a cluster": 1.03, "HSE06-D3(BJ)": 0.74, "rev-vdW-DF2": 0.61, "RPBE": 0.9, "ωB97M-V on a cluster": 0.93}, "agreement": "The slab's 3 methods with dispersion span 0.13 eV, or 19% of r²SCAN+rVV10's value.", "zero_point_term_to_add_eV": {"r²SCAN+rVV10": -0.08}}, {"quantity": "largest rise", "definition": "Each method's own largest rise from one state to a later one, between the reactants and the products, among the states that it calculated. In r²SCAN+rVV10 it's from the path's end to the products apart.", "eV": {"r²SCAN+rVV10": 0.76, "CCSD(T) on a cluster": 0.75, "HSE06-D3(BJ)": 0.72, "rev-vdW-DF2": 0.71, "RPBE": 0.46, "ωB97M-V on a cluster": 0.71}, "agreement": "The slab's 3 methods with dispersion span 0.05 eV, or 7% of r²SCAN+rVV10's value.", "zero_point_term_to_add_eV": {"r²SCAN+rVV10": -0.12}}, {"quantity": "adsorption energy", "definition": "The energy of the adsorbed complex less that of the reactants apart. It's negative where the gas binds, before it reacts. Only places near the reacting sites were searched.", "eV": {"r²SCAN+rVV10": -1.44, "CCSD(T) on a cluster": -1.21, "HSE06-D3(BJ)": -1.33, "rev-vdW-DF2": -1.37, "RPBE": -0.59, "ωB97M-V on a cluster": -1.28}, "agreement": "The slab's 3 methods with dispersion agree on the sign, and span 0.11 eV, or 8% of r²SCAN+rVV10's value. RPBE, without dispersion, has the same sign as r²SCAN+rVV10.", "zero_point_term_to_add_eV": {"r²SCAN+rVV10": 0.19}}, {"quantity": "reaction energy", "definition": "The energy of the products apart less that of the reactants apart. It's negative where the step releases energy. The surface after was relaxed from this path's end, and may not be in its lowest form.", "eV": {"r²SCAN+rVV10": -0.84, "CCSD(T) on a cluster": -0.78, "HSE06-D3(BJ)": -0.74, "rev-vdW-DF2": -0.79, "RPBE": -0.9, "ωB97M-V on a cluster": -0.81}, "agreement": "The slab's 3 methods with dispersion agree on the sign, and span 0.10 eV, or 12% of r²SCAN+rVV10's value. RPBE, without dispersion, has the same sign as r²SCAN+rVV10.", "zero_point_term_to_add_eV": {"r²SCAN+rVV10": 0.04}}, {"quantity": "reaction energy before anything leaves", "definition": "The energy of the path's end less that of the reactants apart.", "eV": {"r²SCAN+rVV10": -1.6, "CCSD(T) on a cluster": -1.49, "HSE06-D3(BJ)": -1.46, "rev-vdW-DF2": -1.49, "RPBE": -1.02, "ωB97M-V on a cluster": -1.52}, "agreement": "The slab's 3 methods with dispersion agree on the sign, and span 0.14 eV, or 9% of r²SCAN+rVV10's value. RPBE, without dispersion, has the same sign as r²SCAN+rVV10.", "zero_point_term_to_add_eV": {"r²SCAN+rVV10": 0.16}}, {"quantity": "desorption energy of what leaves", "definition": "The energy of the products apart less that of the path's end. It includes the surface's relaxation afterwards, and no barrier to it was searched for.", "eV": {"r²SCAN+rVV10": 0.76, "CCSD(T) on a cluster": 0.7, "HSE06-D3(BJ)": 0.72, "rev-vdW-DF2": 0.71, "RPBE": 0.12, "ωB97M-V on a cluster": 0.71}, "agreement": "The slab's 3 methods with dispersion agree on the sign, and span 0.05 eV, or 7% of r²SCAN+rVV10's value. RPBE, without dispersion, has the same sign as r²SCAN+rVV10.", "zero_point_term_to_add_eV": {"r²SCAN+rVV10": -0.12}}], "rate_constants": {"about": "log₁₀ of rates in s⁻¹ over one saddle at one site, by harmonic transition-state theory. Each takes its method's energies, and r²SCAN+rVV10's quantum vibrations of the atoms that the zero-point terms cover, with those under 50 cm⁻¹ raised to that. The spread is that of the methods with dispersion. It isn't the whole error, since tunnelling, other paths, anharmonic motion and the other atoms' entropy are left out. None is given where a barrier is too low for the theory, or from a molecule that the method binds by under 3kT. They haven't been checked against measurements, and aren't rates of growth or etching.", "tables": [{"of": "From the adsorbed complex over saddle 1. The molecule can desorb instead, so this doesn't rank gases by how readily they react. Another stretch of the step rises by more than this barrier, so the whole step can be slower.", "rates": [{"celsius": 25, "log10_per_second": {"r²SCAN+rVV10": 5.3, "CCSD(T) on a cluster": 1.6, "HSE06-D3(BJ)": 4.0, "rev-vdW-DF2": 6.1, "RPBE": 6.4, "ωB97M-V on a cluster": 2.8}, "spread_in_decades": 4.5}, {"celsius": 250, "log10_per_second": {"r²SCAN+rVV10": 8.4, "CCSD(T) on a cluster": 6.3, "HSE06-D3(BJ)": 7.6, "rev-vdW-DF2": 8.8, "RPBE": 9.0, "ωB97M-V on a cluster": 7.0}, "spread_in_decades": 2.5}, {"celsius": 600, "log10_per_second": {"r²SCAN+rVV10": 10.0, "CCSD(T) on a cluster": 8.8, "HSE06-D3(BJ)": 9.6, "rev-vdW-DF2": 10.3, "RPBE": 10.4, "ωB97M-V on a cluster": 9.2}, "spread_in_decades": 1.5}]}, {"of": "Backwards from the path's end over saddle 1. The molecule can desorb instead, so this doesn't rank gases by how readily they react.", "rates": [{"celsius": 25, "log10_per_second": {"r²SCAN+rVV10": 0.4, "CCSD(T) on a cluster": -5.2, "HSE06-D3(BJ)": -0.5, "rev-vdW-DF2": 1.8, "RPBE": null, "ωB97M-V on a cluster": -3.5}, "spread_in_decades": 7.0}, {"celsius": 250, "log10_per_second": {"r²SCAN+rVV10": 4.2, "CCSD(T) on a cluster": 1.0, "HSE06-D3(BJ)": 3.7, "rev-vdW-DF2": 5.0, "RPBE": null, "ωB97M-V on a cluster": 2.0}, "spread_in_decades": 4.0}, {"celsius": 600, "log10_per_second": {"r²SCAN+rVV10": 6.2, "CCSD(T) on a cluster": 4.2, "HSE06-D3(BJ)": 5.9, "rev-vdW-DF2": 6.6, "RPBE": null, "ωB97M-V on a cluster": 4.8}, "spread_in_decades": 2.4}]}]}, "notes": ["Where two minima follow each other on the path, the saddle between them wasn't located. They can differ in conformation or in bonding.", "A separate search over sites and conformers found no product of this equation alone that lies more than 0.05 eV below this path's."], "states": {"about": "All of these are r²SCAN+rVV10's, unless a key names another method. An atom's number is its place in the cell, and a bonded neighbour is any atom within about 1.3 times the sum of the covalent radii, which at a saddle can be a mere contact. Energies count from the surface before the step, with any arriving gas far away. An imaginary wavenumber is from DFT's curvature along a direction that the optimiser's model gave, so its size is roughly a lower limit. Stiff vibrations are the harmonic ones above 1300 cm⁻¹, of the atoms around the reacting bonds alone. A slab's gap and edges are those of the whole thin slab at its k-points, surface states and underside included, so they aren't the material's own. Those points omit Γ, so they can overstate even the slab's gap, and serve only to compare states. Where a molecule has no bound empty level, its LUMO is a state of its box. The dipole is the whole cell's, and is positive where its positive end is on top. Bader's charges are left out where their basins were doubtful, and on a slab with covalent bonds between like atoms, where their signs can mislead. Hirshfeld's are on another scale, and are usually several times smaller. ", "in_order": [{"state": "the surface before the step", "is": "a minimum", "lengths_Å": {"Si49–N73": 1.74}, "stiff_vibrations_per_cm": [1567, 2124, 3480, 3566], "bonded_neighbours_Å": {"Si49": "N73 1.74, Si41 2.36, Si48 2.37, Si52 2.42", "N73": "H75 1.01, H74 1.01, Si49 1.74"}, "hirshfeld_charges_e": {"Si49": 0.15, "N73": -0.3}, "gap_eV": {"r²SCAN+rVV10": 1.52, "HSE06-D3(BJ)": 1.96}, "band_edges_from_the_vacuum_eV": {"r²SCAN+rVV10": {"highest_filled": -4.54, "lowest_empty": -3.02}, "HSE06-D3(BJ)": {"highest_filled": -4.84, "lowest_empty": -2.87}}, "dipole_e_Å": 0.43}, {"state": "the first arriving gas", "is": "a molecule of HF", "lengths_Å": {"F89–H90": 0.92}, "stiff_vibrations_per_cm": [4055], "bonded_neighbours_Å": {"F89": "H90 0.92", "H90": "F89 0.92"}, "hirshfeld_charges_e": {"F89": -0.22, "H90": 0.22}, "homo_lumo_gap_eV": {"r²SCAN+rVV10": 9.72, "HSE06-D3(BJ)": 10.73}}, {"state": "the second arriving gas", "is": "a molecule of H₂O", "lengths_Å": {"O91–H92": 0.96}, "stiff_vibrations_per_cm": [1629, 3778, 3882], "bonded_neighbours_Å": {"O91": "H92 0.96, H93 0.96", "H92": "O91 0.96"}, "hirshfeld_charges_e": {"O91": -0.31, "H92": 0.15}, "homo_lumo_gap_eV": {"r²SCAN+rVV10": 7.19, "HSE06-D3(BJ)": 7.95}}, {"state": "the adsorbed complex", "is": "a minimum off the path, the lowest that was found with the gas whole, which may lie at another site", "energy_eV": -1.44, "lengths_Å": {"O91–H90": 3.2, "F89–H90": 1.02, "O91–H92": 0.96, "H90–N73": 1.49, "H93–N76": 1.83}, "stiff_vibrations_per_cm": [1560, 1643, 2144, 2254, 3229, 3334, 3477, 3802], "bonded_neighbours_Å": {"N73": "H74 1.02, H75 1.02, Si49 1.78", "N76": "H78 1.01, H77 1.02, Si50 1.76", "F89": "H90 1.02", "H90": "F89 1.02", "O91": "H92 0.96, H93 0.99", "H92": "O91 0.96", "H93": "O91 0.99"}, "hirshfeld_charges_e": {"N73": -0.23, "N76": -0.27, "F89": -0.25, "H90": 0.09, "O91": -0.27, "H92": 0.13, "H93": 0.1}, "gap_eV": {"r²SCAN+rVV10": 1.55, "HSE06-D3(BJ)": 1.99}, "dipole_e_Å": 0.29}, {"state": "the path's start", "is": "a minimum", "energy_eV": -1.14, "lengths_Å": {"Si49–F89": 5.03, "O91–H90": 1.48, "N73–H92": 1.75, "F89–H90": 0.98, "O91–H92": 1.0, "Si49–N73": 1.77}}, {"state": "saddle 1", "is": "a saddle", "energy_eV": -0.91, "lengths_Å": {"Si49–F89": 3.09, "O91–H90": 1.17, "N73–H92": 1.25, "F89–H90": 1.17, "O91–H92": 1.25, "Si49–N73": 1.84}, "angles_deg": {"H90–F89–Si49": 89, "N73–Si49–F89": 75, "F89–H90–O91": 167, "H92–O91–H90": 91, "O91–H92–N73": 174, "Si49–N73–H92": 117}, "imaginary_wavenumber_per_cm": 762, "bonded_neighbours_Å": {"Si49": "N73 1.84, Si48 2.35, Si41 2.36, Si52 2.41", "N73": "H75 1.02, H74 1.03, H92 1.25, Si49 1.84", "F89": "H90 1.17", "H90": "O91 1.17, F89 1.17", "O91": "H93 0.96, H90 1.17, H92 1.25", "H92": "N73 1.25, O91 1.25"}, "hirshfeld_charges_e": {"Si49": 0.16, "N73": -0.19, "F89": -0.25, "H90": 0.09, "O91": -0.26, "H92": 0.09}, "gap_eV": {"r²SCAN+rVV10": 1.55, "HSE06-D3(BJ)": 1.99}, "dipole_e_Å": 0.39}, {"state": "intermediate 1", "is": "a minimum", "energy_eV": -1.25, "lengths_Å": {"Si49–F89": 3.06, "O91–H90": 0.98, "N73–H92": 1.04, "F89–H90": 1.68, "O91–H92": 1.76, "Si49–N73": 1.9}, "other_bonds_since_the_reactants": "Si50–F89 formed"}, {"state": "intermediate 2", "is": "a minimum", "energy_eV": -1.26, "lengths_Å": {"Si49–F89": 3.08, "O91–H90": 0.98, "N73–H92": 1.05, "F89–H90": 1.72, "O91–H92": 1.75, "Si49–N73": 1.9}, "other_bonds_since_the_reactants": "Si50–F89 formed"}, {"state": "saddle 2", "is": "a saddle", "energy_eV": -1.07, "lengths_Å": {"Si49–F89": 2.56, "O91–H90": 1.0, "N73–H92": 1.05, "F89–H90": 1.53, "O91–H92": 1.71, "Si49–N73": 1.89}, "angles_deg": {"H90–F89–Si49": 107, "N73–Si49–F89": 77, "F89–H90–O91": 157, "H92–O91–H90": 80, "O91–H92–N73": 173, "Si49–N73–H92": 113}, "bonded_neighbours_Å": {"Si49": "N73 1.89, Si41 2.35, Si48 2.37, Si52 2.39", "N73": "H75 1.02, H74 1.04, H92 1.05, Si49 1.89", "F89": "none", "H90": "O91 1.00", "O91": "H93 0.96, H90 1.00", "H92": "N73 1.05"}, "hirshfeld_charges_e": {"Si49": 0.16, "N73": -0.14, "F89": -0.26, "H90": 0.09, "O91": -0.29, "H92": 0.1}, "gap_eV": {"r²SCAN+rVV10": 1.55, "HSE06-D3(BJ)": 2.0}, "dipole_e_Å": 0.47}, {"state": "intermediate 3", "is": "a minimum", "energy_eV": -1.32, "lengths_Å": {"Si49–F89": 1.77, "O91–H90": 0.97, "N73–H92": 1.03, "F89–H90": 1.75, "O91–H92": 1.94, "Si49–N73": 1.96}}, {"state": "intermediate 4", "is": "a minimum", "energy_eV": -1.31, "lengths_Å": {"Si49–F89": 1.68, "O91–H90": 0.97, "N73–H92": 1.02, "F89–H90": 1.79, "O91–H92": 2.13, "Si49–N73": 2.08}}, {"state": "saddle 3", "is": "a saddle", "energy_eV": -1.18, "lengths_Å": {"Si49–F89": 1.66, "O91–H90": 0.97, "N73–H92": 1.02, "F89–H90": 1.77, "O91–H92": 2.41, "Si49–N73": 2.59}, "angles_deg": {"H90–F89–Si49": 134, "N73–Si49–F89": 68, "F89–H90–O91": 163, "H92–O91–H90": 68, "O91–H92–N73": 136, "Si49–N73–H92": 113}, "bonded_neighbours_Å": {"Si49": "F89 1.66, Si48 2.37, Si41 2.37, Si52 2.43", "N73": "H75 1.02, H92 1.02, H74 1.02", "F89": "Si49 1.66", "H90": "O91 0.97", "O91": "H93 0.96, H90 0.97", "H92": "N73 1.02"}, "hirshfeld_charges_e": {"Si49": 0.18, "N73": -0.23, "F89": -0.17, "H90": 0.12, "O91": -0.27, "H92": 0.1}, "gap_eV": {"r²SCAN+rVV10": 1.54, "HSE06-D3(BJ)": 1.99}, "dipole_e_Å": 0.55}, {"state": "the path's end", "is": "a minimum", "energy_eV": -1.6, "lengths_Å": {"Si49–F89": 1.65, "O91–H90": 0.97, "N73–H92": 1.02, "F89–H90": 1.91, "O91–H92": 5.02, "Si49–N73": 4.14}, "bonded_neighbours_Å": {"Si49": "F89 1.65, Si41 2.35, Si48 2.35, Si52 2.41", "N73": "H75 1.01, H74 1.01, H92 1.02", "F89": "Si49 1.65", "H90": "O91 0.97", "O91": "H93 0.96, H90 0.97", "H92": "N73 1.02"}, "hirshfeld_charges_e": {"Si49": 0.17, "N73": -0.24, "F89": -0.17, "H90": 0.12, "O91": -0.27, "H92": 0.09}, "gap_eV": {"r²SCAN+rVV10": 1.51, "HSE06-D3(BJ)": 1.96}, "dipole_e_Å": 0.27}, {"state": "the surface after the step", "is": "a minimum", "lengths_Å": {"Si49–F89": 1.63}, "stiff_vibrations_per_cm": [2131], "bonded_neighbours_Å": {"Si49": "F89 1.63, Si48 2.35, Si41 2.36, Si52 2.41", "F89": "Si49 1.63"}, "hirshfeld_charges_e": {"Si49": 0.17, "F89": -0.21}, "gap_eV": {"r²SCAN+rVV10": 1.54, "HSE06-D3(BJ)": 1.99}, "band_edges_from_the_vacuum_eV": {"r²SCAN+rVV10": {"highest_filled": -4.74, "lowest_empty": -3.2}, "HSE06-D3(BJ)": {"highest_filled": -5.05, "lowest_empty": -3.07}}, "dipole_e_Å": 0.33}, {"state": "the first leaving gas", "is": "a molecule of H₂O", "lengths_Å": {"O91–H90": 0.96}, "stiff_vibrations_per_cm": [1628, 3780, 3883], "bonded_neighbours_Å": {"H90": "O91 0.96", "O91": "H90 0.96, H93 0.96"}, "hirshfeld_charges_e": {"H90": 0.15, "O91": -0.31}, "homo_lumo_gap_eV": {"r²SCAN+rVV10": 7.2, "HSE06-D3(BJ)": 7.95}}, {"state": "the second leaving gas", "is": "a molecule of NH₃", "lengths_Å": {"N73–H92": 1.01}, "stiff_vibrations_per_cm": [1662, 1662, 3443, 3565, 3565], "bonded_neighbours_Å": {"N73": "H92 1.01, H74 1.01, H75 1.01", "H92": "N73 1.01"}, "hirshfeld_charges_e": {"N73": -0.3, "H92": 0.1}, "homo_lumo_gap_eV": {"r²SCAN+rVV10": 6.21, "HSE06-D3(BJ)": 6.76}}]}, "structures": {"about": "Positions in Å of the reacting groups and the atoms that hold them, with the vacuum along +z. The minima and saddles are r²SCAN+rVV10's. The slab is periodic in its plane, so two bonded atoms may be printed a cell apart.", "the path's start": "Si41 4.17 6.74 13.78; Si48 1.44 4.00 13.67; Si49 3.20 4.92 14.94; Si52 4.92 3.22 14.91; N73 2.71 5.26 16.60; H74 1.95 4.65 16.90; H75 2.43 6.22 16.78; F89 6.36 6.22 18.63; H90 5.65 5.54 18.61; O91 4.55 4.55 18.51; H92 3.90 4.83 17.81; H93 4.90 3.70 18.20", "saddle 1": "Si41 4.17 6.75 13.81; Si48 1.44 3.99 13.62; Si49 3.19 4.89 14.90; Si52 4.92 3.21 14.96; N73 2.45 5.16 16.56; H74 1.71 4.46 16.70; H75 2.02 6.08 16.63; F89 5.59 5.48 16.76; H90 4.93 5.19 17.68; O91 4.08 4.99 18.45; H92 3.22 5.03 17.54; H93 4.17 4.09 18.78", "saddle 2": "Si41 4.16 6.77 13.78; Si48 1.46 4.00 13.63; Si49 3.26 4.88 14.88; Si52 4.94 3.19 14.93; N73 2.47 5.05 16.58; H74 1.74 4.32 16.69; H75 2.02 5.96 16.69; F89 5.18 5.73 16.35; H90 4.93 5.22 17.77; O91 4.39 4.92 18.56; H92 3.16 4.95 17.37; H93 4.76 4.07 18.81", "saddle 3": "Si41 4.15 6.72 13.79; Si48 1.47 3.99 13.74; Si49 3.25 4.89 15.00; Si52 4.97 3.18 14.88; N73 1.18 5.93 16.17; H74 0.98 5.09 16.71; H75 0.32 6.21 15.71; F89 3.45 4.98 16.65; H90 3.40 6.31 17.83; O91 3.31 7.19 18.23; H92 1.43 6.67 16.82; H93 3.35 7.03 19.18", "the path's end": "Si41 4.18 6.75 13.74; Si48 1.41 3.99 13.74; Si49 3.25 4.92 14.87; Si52 4.95 3.21 14.91; N73 0.08 5.54 17.47; H74 0.81 5.59 18.18; H75 -0.74 5.98 17.85; F89 2.87 5.31 16.43; H90 4.37 5.36 17.60; O91 5.23 5.57 17.99; H92 0.40 6.13 16.71; H93 5.78 4.81 17.82"}, "run_times": ["search for the step's paths with the learned potential PET-MAD and D3(BJ) (93 atoms): 3,839 s on 16 vCPUs (AMD EPYC).", "starts for a second search with the learned potential PET-MAD and D3(BJ) (93 atoms): 329 s on 8 vCPUs (AMD EPYC).", "searches for saddles and their ends with a learned potential, and not DFT (93 atoms): 104 s on one shared H100.", "single points on a second search's paths with the learned potential PET-MAD and D3(BJ) (93 atoms): 139 s on 4 vCPUs (AMD EPYC).", "search for the lowest product with the learned potential PET-MAD and D3(BJ), 2 runs (90 to 93 atoms): 221 to 303 s each on 16 vCPUs (AMD EPYC, Intel Xeon).", "first guesses at the step's saddles with the learned potential PET-MAD and D3(BJ) (90 atoms): 397 s on 16 vCPUs (AMD EPYC).", "relaxations with a learned potential, and not DFT (86 atoms): 21 s on one shared H100.", "checks of the proposed structures with the learned potential PET-MAD and D3(BJ) (90 atoms): 33 s on 8 vCPUs (AMD EPYC).", "search for adsorbed complexes with the learned potential PET-MAD and D3(BJ), 3 runs (93 atoms): 472 to 806 s each on 16 vCPUs (AMD EPYC, Intel Xeon).", "single points of a molecule or a capped cluster in HSE06-D3(BJ), ωB97M-V, r²SCAN+rVV10, in a triple-zeta basis, in PySCF, 11 runs (2 to 21 atoms): 10 to 152 s each on 8 vCPUs (AMD EPYC, Intel Xeon).", "CCSD(T) of a molecule or a capped cluster in a triple-zeta basis, with MP2 in a quadruple-zeta one, in PySCF, 6 runs (2 to 16 atoms): 6 to 142 s each on 8 vCPUs (AMD EPYC, Intel Xeon).", "CCSD(T) of a molecule or a capped cluster in a triple-zeta basis, with MP2 in a quadruple-zeta one, in PySCF, 5 runs (21 atoms): 393 to 626 s each on 16 vCPUs (AMD EPYC, Intel Xeon)."]}